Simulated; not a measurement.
{"material": "amorphous Si₃₆N₂₃H₂₁C₂₀ at 2.176 g/cm³", "family": "covalent amorphous films", "design": {"base": "Si", "second": "N", "second_percent": 23, "third": "C", "third_percent": 20, "fourth": "H", "fourth_percent": 21, "packing": 83}, "nominal_atomic_percent": {"C": 20.0, "H": 21.0, "N": 23.0, "Si": 36.0}, "method": "One cell of this glass, which learned potentials quenched from the melt and DFT then relaxed. One cell's values scatter about the glass's. Springs hindered gas molecules from forming while it was hot, and where there is Si they also hinder any O from bonding to C or H. The density is an input. So fast a quench leaves far more dangling bonds than a real film has, and the composition may really crystallise or unmix. VASP then calculated the cells in r²SCAN+rVV10 at one k-point, without spin. A cell counts as relaxed if no force is over 0.15 eV/Å. A learned potential proposes how the ions follow a strain or a field, and directions in which it slides are pinned. That can leave one cell's modulus a fifth too high. The moduli are Voigt's averages, an upper bound. Neighbours are counted within 0.4 Å of the sum of their covalent radii but not across four-membered rings, and their means are over the atoms other than hydrogen. The mean bond length averages each kind of bond's median, and leaves out bonds to hydrogen. The formation energy is from the elements' crystals and molecules, whose runs had their own cutoff and k-meshes, with no correction. The electrons' responses are plain r²SCAN's. The spectrum is of independent electrons on a finer mesh, with the empty bands raised by HSE06's shift. The index is at 633 nm, from ε∞ in a finite field, with that spectrum's dispersion. A defect's absorption can pull a cell's index below √ε∞.", "check_against_measurements": {"summary": "Against measurements on deposited films, at their measured densities, this method's mean error, and its root-mean-square error in a change, were: Young's modulus 15% high and 31% (9 cases, and 4 with no value); index 31% high and 76% (10 cases, and 7 with no value); dielectric constant κ 4% low and 23% (13 cases, and 1 with no value). Over amorphous materials of all sorts, they were 1% high and 2% for 50 bond lengths, and 1% high and 13% for 53 coordination numbers. The index did no better than predicting no change. No formation energy or thermal conductivity was compared.", "properties": {"Young's modulus": {"bar": "missed, with an error in a change of 31%, against a bar of 22% and 143% for predicting no change", "least_change_taken_as_resolved": "37%"}, "dielectric constant κ": {"bar": "missed, with an error in a change of 23%, against a bar of 15% and 40% for predicting no change", "least_change_taken_as_resolved": "27%"}, "mean bond length": {"bar": "missed, with an error in a change of 2.7% among films, against a bar of 2% and 22% for predicting no change", "least_change_taken_as_resolved": "4%"}, "mean coordination number": {"bar": "missed, with an error in a change of 13% (15% among films), against a bar of 10% and 69% for predicting no change", "least_change_taken_as_resolved": "17%"}}, "failed": {"refractive index": "an error in a change of 76%, against a bar of 3.5% and 18% for predicting no change"}}, "atoms_in_the_cell": {"C": 24, "H": 25, "N": 27, "Si": 43}, "density_g_per_cm3": 2.176, "youngs_modulus_gpa": 127.93, "mean_coordination": 3.691, "mean_bond_length_angstrom": 1.831, "formation_energy_ev_per_atom": -0.328, "pressure_gpa": -4.162, "static_dielectric_constant": 6.798, "refractive_index": 2.091, "bulk_modulus_gpa": 69.077, "shear_modulus_gpa": 53.692, "electronic_dielectric_constant": 4.107, "hse06_gap_between_levels_at_gamma_ev": 2.35, "failures": [], "structure_from_the_learned_potential": {"cubic_cell_side_angstrom": 11.317, "positions_angstrom": {"C": [[6.184, 11.09, 0.421], [3.205, 5.175, 7.498], [0.535, 4.65, 6.239], [9.609, 8.535, 5.703], [5.518, 10.915, 8.668], [1.105, 10.398, 1.339], [2.56, 2.016, 1.732], [9.708, 6.361, 3.663], [2.222, 10.907, 3.797], [3.352, 3.448, 10.151], [10.994, 11.16, 5.845], [0.867, 5.319, 9.305], [7.84, 7.903, 3.112], [4.907, 6.984, 1.733], [3.731, 9.2, 11.097], [2.719, 6.073, 4.506], [5.531, 7.497, 7.418], [8.917, 7.1, 2.267], [6.724, 5.063, 3.027], [7.861, 5.882, 5.84], [10.877, 7.377, 11.307], [8.484, 11.011, 4.189], [10.974, 1.054, 2.699], [9.162, 9.953, 1.262]], "H": [[8.66, 5.143, 5.942], [1.245, 1.844, 10.712], [2.949, 7.983, 8.746], [0.463, 4.318, 9.054], [10.77, 4.8, 6.346], [7.792, 6.262, 9.596], [11.142, 7.888, 10.374], [2.079, 10.274, 6.548], [8.996, 3.207, 1.501], [7.832, 2.239, 7.512], [0.321, 7.683, 0.722], [2.939, 3.498, 5.295], [0.712, 3.59, 6.429], [10.549, 0.566, 11.284], [9.56, 2.88, 5.38], [8.31, 10.915, 10.044], [7.856, 1.957, 0.606], [7.548, 6.223, 6.826], [1.839, 2.712, 7.931], [9.973, 4.738, 10.921], [7.674, 0.436, 4.155], [1.34, 10.106, 9.911], [4.617, 10.697, 8.061], [10.791, 9.567, 8.159], [11.308, 0.674, 6.499]], "N": [[4.926, 0.469, 3.395], [5.601, 6.941, 4.579], [3.322, 0.368, 10.739], [7.849, 8.433, 10.917], [1.217, 4.643, 0.561], [1.078, 8.788, 4.529], [6.663, 8.197, 8.167], [5.96, 2.173, 10.098], [5.307, 4.374, 5.763], [4.434, 2.368, 7.698], [6.833, 2.198, 7.363], [3.209, 6.314, 10.832], [5.498, 2.466, 1.618], [1.201, 7.362, 6.557], [8.388, 10.457, 7.229], [3.803, 8.928, 5.196], [11.063, 6.423, 4.179], [5.35, 7.032, 10.016], [2.52, 7.921, 2.278], [3.574, 4.633, 2.226], [9.508, 3.81, 2.14], [6.446, 9.528, 5.893], [9.969, 2.364, 4.617], [0.827, 3.903, 3.277], [5.657, 4.675, 0.186], [5.732, 4.579, 8.617], [4.689, 9.568, 2.59]], "Si": [[5.956, 10.678, 2.24], [11.211, 5.536, 10.949], [6.796, 9.829, 7.658], [10.02, 9.893, 6.949], [7.847, 10.172, 11.243], [3.688, 7.759, 9.992], [11.223, 7.731, 5.33], [4.855, 6.038, 8.179], [5.718, 1.446, 8.493], [5.325, 8.188, 5.74], [4.241, 1.681, 2.444], [1.283, 10.433, 5.321], [4.784, 10.712, 10.516], [10.085, 0.653, 4.378], [8.045, 9.823, 2.776], [7.025, 7.515, 9.705], [1.982, 3.863, 1.949], [1.458, 0.634, 2.449], [1.606, 9.287, 2.832], [2.265, 4.931, 10.507], [6.44, 1.623, 0.343], [1.397, 5.787, 7.488], [2.445, 7.782, 5.304], [5.399, 4.206, 1.85], [8.6, 7.264, 4.804], [0.939, 5.178, 4.463], [9.289, 8.078, 0.724], [3.933, 10.319, 3.945], [6.37, 5.389, 4.886], [2.68, 1.937, 11.071], [3.126, 3.335, 8.289], [4.852, 6.159, 0.123], [2.206, 10.32, 11.097], [3.377, 6.339, 2.764], [8.646, 5.231, 2.627], [10.651, 2.906, 3.12], [8.092, 9.903, 5.569], [5.697, 3.486, 7.202], [3.578, 4.787, 5.686], [10.632, 11.131, 1.246], [5.233, 3.744, 10.097], [6.257, 6.947, 2.964], [3.974, 8.517, 1.493]]}}, "structure_relaxed_by_dft": {"cubic_cell_side_angstrom": 11.317, "positions_angstrom": {"C": [[6.246, 10.978, 0.347], [3.151, 5.12, 7.428], [0.498, 4.674, 6.198], [9.634, 8.571, 5.712], [5.487, 10.857, 8.652], [1.141, 10.491, 1.363], [2.622, 2.138, 1.71], [9.746, 6.41, 3.639], [2.255, 11.01, 3.83], [3.28, 3.411, 10.119], [11.001, 11.187, 5.893], [0.83, 5.34, 9.214], [7.838, 7.923, 3.124], [4.837, 6.972, 1.83], [3.719, 9.169, 11.103], [2.729, 6.122, 4.534], [5.515, 7.452, 7.496], [8.958, 7.125, 2.315], [6.822, 5.085, 3.084], [7.929, 5.862, 5.892], [10.89, 7.345, 11.29], [8.486, 11.011, 4.211], [10.99, 1.08, 2.743], [9.203, 9.959, 1.28]], "H": [[8.752, 5.139, 5.959], [1.242, 1.735, 10.718], [2.923, 8.041, 8.815], [0.449, 4.335, 8.932], [10.727, 4.789, 6.291], [7.796, 6.155, 9.655], [11.149, 7.898, 10.374], [2.143, 10.391, 6.587], [8.903, 3.233, 1.473], [7.792, 2.26, 7.578], [0.387, 7.554, 0.688], [2.946, 3.508, 5.164], [0.717, 3.623, 6.403], [10.563, 0.634, 0.008], [9.352, 2.866, 5.348], [8.375, 10.819, 9.996], [8.112, 1.706, 0.125], [7.642, 6.19, 6.895], [1.78, 2.664, 7.872], [9.766, 4.841, 10.707], [7.688, 0.455, 4.181], [1.314, 10.102, 9.947], [4.603, 10.621, 8.022], [10.821, 9.553, 8.219], [11.298, 0.718, 6.538]], "N": [[5.003, 0.547, 3.375], [5.654, 6.93, 4.65], [3.344, 0.349, 10.767], [7.949, 8.369, 10.936], [0.957, 4.516, 0.382], [1.109, 8.878, 4.549], [6.651, 8.117, 8.256], [5.886, 2.112, 10.058], [5.315, 4.374, 5.78], [4.394, 2.341, 7.656], [6.805, 2.193, 7.371], [3.215, 6.231, 10.757], [6.004, 2.235, 1.563], [1.213, 7.403, 6.541], [8.394, 10.422, 7.281], [3.837, 8.964, 5.205], [11.101, 6.511, 4.152], [5.421, 7.063, 10.302], [2.495, 8.046, 2.311], [3.036, 4.969, 1.993], [9.441, 3.805, 2.123], [6.489, 9.472, 5.946], [9.864, 2.372, 4.632], [0.672, 3.932, 3.257], [5.567, 4.549, 0.325], [5.63, 4.554, 8.664], [4.693, 9.629, 2.577]], "Si": [[5.933, 10.777, 2.223], [11.092, 5.5, 10.813], [6.804, 9.763, 7.71], [10.04, 9.902, 7.012], [7.899, 10.104, 11.217], [3.761, 7.695, 9.992], [11.254, 7.8, 5.316], [4.757, 5.958, 8.116], [5.658, 1.401, 8.462], [5.321, 8.185, 5.781], [4.507, 2.071, 2.577], [1.335, 10.518, 5.356], [4.777, 10.667, 10.525], [10.087, 0.668, 4.412], [8.033, 9.854, 2.771], [7.028, 7.409, 9.814], [1.766, 3.926, 1.861], [1.547, 0.753, 2.449], [1.636, 9.418, 2.852], [2.181, 4.891, 10.492], [6.633, 1.48, 0.165], [1.368, 5.815, 7.44], [2.467, 7.837, 5.306], [5.736, 3.919, 2.0], [8.62, 7.261, 4.831], [0.919, 5.2, 4.435], [9.342, 8.066, 0.749], [3.986, 10.452, 3.916], [6.423, 5.379, 4.937], [2.67, 1.915, 11.117], [3.069, 3.288, 8.258], [4.771, 6.057, 0.272], [2.222, 10.316, 11.107], [3.224, 6.415, 2.744], [8.663, 5.251, 2.664], [10.563, 2.91, 3.138], [8.111, 9.905, 5.604], [5.661, 3.474, 7.225], [3.573, 4.783, 5.619], [10.666, 11.178, 1.274], [5.161, 3.69, 10.168], [6.224, 6.943, 2.993], [3.984, 8.536, 1.511]]}}, "run_times": ["melt and quenches on learned NEPs in LAMMPS, and an anneal on PET-MAD-S 1.6, 6 runs (117 to 119 atoms): 3,265 to 6,068 s each on 4 vCPUs (AMD EPYC, Intel Xeon).", "r²SCAN+rVV10 relaxation in VASP, 6 runs (117 to 119 atoms): 298 to 1,849 s each on 16 vCPUs (AMD EPYC, Intel Xeon).", "r²SCAN response to a field in VASP, 4 runs (117 to 119 atoms): 763 to 2,461 s each on 16 vCPUs (AMD EPYC, Intel Xeon).", "r²SCAN response to a field in VASP (again, by damped steps, as the Born charges had missed their sum rule), 3 runs (117 to 119 atoms): 1,363 to 3,384 s each on 16 vCPUs (AMD EPYC, Intel Xeon).", "r²SCAN+rVV10 force constants in VASP, 4 runs (117 to 119 atoms): 525 to 1,214 s each on 16 vCPUs (AMD EPYC, Intel Xeon).", "r²SCAN+rVV10 elastic constants in VASP, 6 runs (117 to 119 atoms): 884 to 1,805 s each on 16 vCPUs (AMD EPYC, Intel Xeon).", "HSE06 levels in VASP, 4 runs (117 to 119 atoms): 138 to 283 s each on 16 vCPUs (AMD EPYC).", "r²SCAN optical spectrum in VASP, 4 runs (117 to 119 atoms): 431 to 720 s each on 16 vCPUs (AMD EPYC, Intel Xeon)."]}